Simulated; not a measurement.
{"material": "amorphous Nb₆₁Si₃₉ oxide", "nominal_atomic_percent": {"Nb": 18.46, "O": 69.74, "Si": 11.8}, "how_its_cells_were_made": "The learned potential PET-MAD-S 1.6 cooled 6 melts of about 98 atoms (starting temperature 3500 to 4300 K) at 78 to 95 K/ps, with its pressure corrected to DFT's, to 45% of their starting temperature, and then to 300 K in a few ps. VASP, in r²SCAN+rVV10 without spin, then relaxed each glass's atoms and volume at 0 K. Springs kept the hot anions from pairing. So fast a quench leaves more disorder than a real glass has, and the composition may really crystallise or unmix.", "cell": "Number 5 of 6. One cell's values scatter about the glass's.", "atoms_in_the_cell": {"Nb": 18, "O": 69, "Si": 12}, "structure": {"method": "A learned potential's quench, last relaxed in r²SCAN+rVV10 by our DFT code.", "cubic_cell_side_angstrom": 11.454, "positions_angstrom": {"Nb": [[11.0, 1.77, 5.41], [3.76, 0.02, 7.75], [0.48, 9.38, 9.15], [7.4, 6.37, 4.85], [0.27, 6.4, 8.07], [8.97, 5.43, 7.71], [2.24, 8.85, 1.17], [0.01, 11.37, 2.37], [6.72, 9.05, 3.74], [7.93, 3.0, 5.2], [7.29, 0.18, 6.27], [9.96, 5.77, 2.93], [8.76, 2.47, 1.76], [4.03, 8.9, 5.46], [11.13, 7.12, 11.33], [0.58, 2.43, 0.09], [6.8, 7.21, 9.94], [1.65, 4.01, 3.39]], "O": [[4.91, 2.39, 2.03], [0.99, 2.74, 4.83], [8.1, 5.84, 9.27], [7.2, 1.56, 0.54], [0.99, 7.36, 1.21], [5.92, 7.28, 4.04], [1.51, 10.01, 2.38], [7.08, 6.47, 0.17], [6.6, 1.96, 5.98], [9.94, 7.64, 2.71], [6.91, 4.49, 4.75], [8.94, 1.02, 5.79], [8.27, 11.04, 10.39], [7.83, 2.26, 3.33], [3.6, 9.81, 0.27], [9.89, 3.13, 4.86], [5.41, 8.61, 6.45], [3.97, 10.17, 9.14], [1.59, 5.71, 6.92], [0.03, 0.33, 4.22], [10.19, 10.11, 8.9], [1.27, 11.05, 8.65], [7.5, 6.37, 6.68], [10.67, 4.88, 8.53], [9.57, 3.98, 2.35], [5.55, 3.73, 8.35], [8.47, 3.82, 6.95], [3.07, 10.25, 6.37], [10.17, 10.09, 2.21], [5.27, 5.69, 1.85], [5.7, 11.17, 10.93], [0.29, 5.27, 3.43], [5.45, 6.3, 9.02], [5.28, 3.07, 10.86], [9.95, 1.15, 2.18], [6.86, 1.6, 9.4], [3.02, 7.26, 5.32], [4.84, 9.58, 3.86], [1.12, 9.07, 10.89], [0.65, 0.57, 0.71], [5.4, 0.02, 6.94], [11.27, 1.5, 7.28], [10.26, 5.8, 0.71], [2.77, 5.01, 2.24], [5.58, 8.57, 10.52], [1.08, 2.77, 2.07], [2.4, 1.38, 7.36], [10.77, 7.63, 9.47], [1.21, 8.26, 7.92], [7.91, 10.67, 7.77], [7.11, 10.68, 4.7], [10.24, 6.8, 7.02], [9.31, 5.79, 4.65], [1.17, 6.15, 10.04], [1.76, 3.93, 11.23], [3.42, 6.06, 11.41], [7.7, 9.09, 2.06], [10.28, 2.74, 0.13], [9.73, 8.45, 0.27], [3.27, 4.77, 9.17], [7.98, 8.58, 9.32], [7.84, 6.0, 2.62], [4.31, 1.43, 9.01], [8.1, 8.24, 4.68], [2.8, 4.63, 4.83], [0.88, 1.93, 9.69], [4.25, 5.48, 6.84], [3.45, 7.64, 2.01], [7.07, 3.93, 1.13]], "Si": [[1.07, 1.19, 8.27], [2.42, 5.18, 10.48], [6.82, 5.53, 1.48], [4.63, 5.07, 8.33], [3.74, 6.09, 1.55], [5.46, 2.47, 9.36], [7.03, 0.57, 10.65], [4.72, 9.93, 10.56], [9.29, 8.8, 1.78], [8.59, 10.06, 9.1], [5.86, 2.73, 0.89], [2.92, 5.76, 5.94]]}}, "density": {"method": "The volume that VASP's r²SCAN+rVV10 gave after the learned potential's quench.", "known_error": "It was 4% from the measured density (root mean square) in 45 oxide glasses and dense films.", "g_per_cm3": 3.44}, "thermal_conductivity": {"method": "Calculated by the harmonic theory of Allen and Feldman, in r²SCAN+rVV10 without spin, by our plane-wave PAW DFT code. That relaxed the cell's atoms again at its volume, to 0.003 eV/Å, and found its force constants by perturbation theory, at 500 eV and Γ. They were interpolated to 4×4×4 wavevectors, with the long-ranged forces of the Born charges. A mode's diffusivity sums its couplings to the others by the heat flux, and we gave that sum's delta function a Gaussian's standard deviation of 1.2 meV, which is four spacings of the lower half of the modes. The modes have Bose–Einstein statistics, and the structure is frozen at every temperature. Anharmonicity, the long free paths of sound waves, any electrons' heat and a film's interfaces are left out.", "known_error": "It usually reads low, and it failed its check on films. For about 55 bulk oxide glasses at room temperature, it gave a median 0.8 of the measured value, and 0.65 to 1.1 for eight in ten. About a quarter of those were measured as diffusivities, which we multiplied by our own heat capacities. For 19 oxide and nitride films the median was 0.8 too, but that range was 0.5 to 1.6, and it predicted the changes between one laboratory's films no better than assuming none. In–Zn and In–Ga–Zn oxides read 0.45 to 0.75, and no oxide of Hf or Zr could be checked. Other temperatures are nearly unchecked, and the cold values can be much lower still, as Si₃N₄'s was at 100 K.", "at_300_k_w_per_m_k": 0.658, "along_x_y_and_z_at_300_k_w_per_m_k": [0.625, 0.755, 0.593], "by_temperature_w_per_m_k": {"100 K": 0.35, "150 K": 0.47, "200 K": 0.552, "250 K": 0.612, "300 K": 0.658, "400 K": 0.72, "500 K": 0.759, "600 K": 0.783}}, "dielectric_response": {"method": "Perturbation theory in r²SCAN+rVV10 by our DFT code, on a shifted 2×2×2 mesh, with the ions' part from the harmonic modes at Γ. One soft mode can dominate that part in a cell.", "known_error": "These weren't themselves checked against measurements. In 356 oxide cells both constants were a median 2% above those of a method in VASP, whose static constant erred by about 25% against measured oxides. That one was 1.6 to 1.8 times too high for five of nine films with much La or Zr, and only 0.4 to 0.6 of the four highest measured constants, those of Nb₂O₅, SrTa₂O₆, LaLuO₃ and a bismuth borate.", "electronic_dielectric_constant": 3.39, "static_dielectric_constant": 12.0, "mean_born_charges_e": {"Nb": 5.58, "O": -2.14, "Si": 3.91}}, "run_times": ["r²SCAN+rVV10 relaxation, perturbation theory with a field and Allen–Feldman sums in our DFT code (99 atoms): 620 s on 16 vCPUs (AMD EPYC)."]}